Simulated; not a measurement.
{"formula": "Sr2SnO2Se2", "space_group": "C2/m", "property": "Seebeck coefficient against doping and temperature", "of": {"carriers": "holes"}, "method": {"name": "Boltzmann equation at a constant relaxation time, on HSE06's bands with spin–orbit coupling", "program": "The DFT code and BoltzTraP2 26.3.1", "known_error": "In our only tests with gaps over 1 eV in r²SCAN, on three oxides and TiCoSb, whose gaps reach 2.2 eV, it fell short of all 14 measured coefficients, typically by a third. Our tests had bands that were fitted to HSE06's levels at fewer k-points."}, "notes": ["Each mass is that of one parabolic band with as many holes and the same conductivity or Seebeck coefficient.", "While one sign of carrier conducts, the coefficient depends on how the relaxation time changes with energy, and not on its length. The second set of values has scattering in proportion to the density of states, which in doped crystals missed measurements by more, nearly always falling short, and sometimes had the wrong sign.", "The highest power factor is sought among the dopings of 10¹⁷ to 10²¹ per cm³ that give the coefficient the carriers' own sign, and leave the Fermi level within 0.5 eV of the gap.", "Doping only moves the Fermi level in the static crystal's bands, which is crude at 10²¹ per cm³. Phonon drag and polarons are left out, and whether the crystal can be so doped or so heated isn't calculated.", "The remaining notes are on the crystal's structure and ground state.", "The gap in r²SCAN is typically 20 to 30% too narrow, by our tests."], "caution": "Some of these results are doubtful; see the notes after them.", "structure": {"cell": {"a": 12.192, "b": 3.949, "c": 7.311, "beta": 121.05}, "sites": [["Sr", "4i", 0.1924, 0, 0.7427], ["Sn", "2a", 0, 0, 0], ["O", "4i", 0.1818, 0, 0.0746], ["Se", "4i", 0.4458, 0, 0.6969]], "relaxed_in": "r²SCAN", "starting_structure": "a calculated one from the Alexandria database"}, "values": {"net_doping_per_cm3": [1e+18, 1e+19, 1e+20, 1e+21], "seebeck_coefficient_microvolt_per_K": {"300 K": [628, 430, 236, 75], "600 K": [708, 509, 312, 127], "900 K": [748, 550, 352, 159]}, "seebeck_coefficient_with_scattering_by_density_of_states_microvolt_per_K": {"300 K": [590, 392, 202, 43], "600 K": [664, 466, 269, 83], "900 K": [704, 506, 308, 115]}, "seebeck_coefficient_by_axis_microvolt_per_K": {"best conducting": {"300 K": [616, 418, 223, 63], "600 K": [692, 493, 296, 114], "900 K": [734, 536, 338, 147]}, "second": {"300 K": [670, 472, 278, 98], "600 K": [744, 546, 347, 148], "900 K": [773, 574, 375, 174]}, "third": {"300 K": [630, 432, 241, 78], "600 K": [718, 520, 324, 142], "900 K": [773, 574, 377, 190]}}, "conductivity_over_relaxation_time_1e18_per_ohm_m_s": {"300 K": [0.033, 0.33, 3.2, 31], "600 K": [0.031, 0.31, 3.0, 28], "900 K": [0.027, 0.27, 2.7, 24]}, "conductivity_over_relaxation_time_by_axis_1e18_per_ohm_m_s": {"best conducting": {"300 K": [0.074, 0.74, 7.3, 59], "600 K": [0.062, 0.62, 6.1, 51], "900 K": [0.051, 0.51, 5.0, 43]}, "second": {"300 K": [0.02, 0.2, 2.1, 32], "600 K": [0.027, 0.27, 2.7, 30], "900 K": [0.027, 0.27, 2.7, 27]}, "third": {"300 K": [0.003, 0.03, 0.3, 3.1], "600 K": [0.003, 0.03, 0.3, 2.9], "900 K": [0.0028, 0.028, 0.28, 2.7]}}, "fermi_level_below_the_valence_band_top_eV": {"300 K": [-0.12, -0.06, 0.0, 0.12], "600 K": [-0.3, -0.18, -0.06, 0.1], "900 K": [-0.5, -0.33, -0.14, 0.07]}, "conductivity_mass_in_electron_masses": {"300 K": [0.87, 0.87, 0.87, 0.9], "600 K": [0.92, 0.92, 0.93, 1.0], "900 K": [1.1, 1.1, 1.1, 1.2]}, "seebeck_mass_in_electron_masses": {"300 K": [2.8, 2.8, 2.8, 2.6], "600 K": [2.6, 2.6, 2.6, 2.4], "900 K": [2.4, 2.4, 2.4, 2.2]}, "highest_power_factor_over_relaxation_time_1e10_W_per_m_K2_s": {"300 K": 22, "600 K": 48, "900 K": 62}, "doping_at_that_power_factor_per_cm3": {"300 K": 3e+20, "600 K": 6e+20, "900 K": 8e+20}, "seebeck_coefficient_at_that_power_factor_microvolt_per_K": {"300 K": 147, "600 K": 165, "900 K": 181}, "gap_of_these_bands_eV": 2.72}, "ground_state": {"method": "r²SCAN", "program": "dft", "energy_above_hull_meV_per_atom": 62, "magnetic_order": "none"}, "notes_on_the_results": {"notes": ["HSE06's levels were calculated at every k-point. A rough fit to them, from r²SCAN's bands, served only to choose the first of those k-points.", "The bands have a gap of 2.72 eV, against a gap of 2.29 eV in r²SCAN with spin–orbit coupling.", "Within 0.3 eV of their top, the valence bands have maxima at a point near k = (0.01, 0.44, 0) (2 valleys), at the zone-boundary point k = (1, 0, 0) (one valley, 0.04 eV lower) and at Γ (one valley, 0.27 eV lower). Here k is in the reciprocal axes of the conventional cell. Valleys with a barrier of under 15 meV between them count as one. Where two bands cross, the interpolation can make the crossing look like a valley.", "The sums count the calculated bands' states within 1.2 eV of the band edges, with BoltzTraP2's limit on the Fermi function's argument (fd._FD_XMAX) set to 60. For the second set, our script finds the mean squared velocity at each energy in bins of 0.005 meV, on up to eight randomly shifted k-meshes.", "BoltzTraP2 interpolated the bands from 581 k-points that symmetry leaves distinct, and misses further points near the edges by about 1 meV. As a check, the sums were repeated with those further points in the interpolation, with other random shifts. That changes the given tables of Seebeck coefficients and conductivities by 1% or less, with a coefficient's size taken as at least 86 μV/K and at most 500.", "The values without an axis are for grains of all orientations side by side. In so low a symmetry the axes are the conductivity's principal ones, which are found anew at each doping and temperature. It can conduct under 5% as well along the third as it does at best, so the coefficient there is of little use."]}, "run_times": {"this_property": ["r²SCAN+SOC single point with band energies, 8 runs (7 atoms, 72 k-points): from 6 s (bands at 24 k-points) to 27 s (bands at 131 k-points) on 16 vCPUs (Intel Xeon), summing to 2.4 min.", "Gaussian-process model of a hybrid's correction to the bands, 4 runs: 2 to 3 s each on 4 vCPUs (Intel Xeon), summing to 10 s.", "HSE06+SOC single point with band energies, 3 runs (7 atoms, 36 k-points, light settings): from 43 s to 81 s (both of those: bands at 17 k-points) on 16 vCPUs (Intel Xeon), summing to 3.0 min.", "HSE06+SOC single point with band energies, 5 runs (7 atoms, 36 k-points, light settings): from 1.7 min (bands at 13 k-points) to 8.5 min (bands at 208 k-points) on 16 vCPUs (Intel Xeon), summing to 27 min.", "BoltzTraP2, band interpolation and Boltzmann transport, 2 runs (7 atoms, 6 bands): 22 s (581 irreducible k-points) and 31 s (617 irreducible k-points) on 4 vCPUs (Intel Xeon).", "BoltzTraP2, band interpolation and search for valleys (7 atoms, 6 bands, 581 irreducible k-points): 13 s on 4 vCPUs (Intel Xeon).", "Together these used 8.8 vCPU-hours."]}}